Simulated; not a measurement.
{"material": "amorphous SiO₂/largely crystalline HfO₂ with an oxide layer of Tb, at 10.9×10¹⁴ cations/cm²", "family": "thinner and thicker dipole layers between amorphous silica and largely crystalline hafnia", "design": {"dopant": "Tb", "codopant": null, "share": 50, "cations": 12}, "added_cations_1e14_per_cm2": {"Tb": 10.88}, "method": "Learned potentials made this structure. NEP89 quenched the two films, and PET-MAD relaxed them, and then, with every mass set to 25 u, melted the middle of the stack at 5000 K, held it at 3200 K for 4.5 ps, cooled it to 1400 K in 9 ps and then to 100 K, and relaxed it. r²SCAN in our DFT code at 500 eV (PAW, Γ point, dipole correction) then relaxed it for up to 12 steps, towards 0.12 eV/Å. Atoms tagged 0 stayed where the potentials put them, and those tagged 2 moved as one body. The undoped stacks' and crystalline oxides' values were calculated beforehand in our DFT code, with the same PAW files. A threshold shift is the vacuum step of a blank, which is the same stack with a layer of HfO₂, less this stack's. The learned potential is poor for open 4f shells, so it melted Y in place of Tb, and only the DFT relaxation tells the two apart. There Tb is trivalent, with its 4f electrons held in the core, so their levels are left out of the gap. The blank's layer has as many cations as this one. What HSE06 adds to the blank is taken from a blank with eight. No cell was tested for whether bonds still join the silica to the hafnia.", "check_against_measurements": "At this dose the method failed its check. With La, Al and Y, mean shifts from the blank were 0.37 V off, where predicting no shift gives 0.29, though the three came out in the measured order. From the stack with no layer, which wasn't the check's zero, they were 0.20 V off. The measured values were interpolated or scaled from other doses, and the other elements and quantities are unchecked at this one. No measured shift was compared for Tb.", "limits": "There is no silicon channel, gate metal or fixed charge, and the layer was put at the interface by hand. The potentials have no explicit long-range electrostatics. PET-MAD's energies favour large dipoles more than r²SCAN's do, so it probably exaggerates differences between layers. The slab's free faces can set its gap. The melt's height is fixed by an assumed volume for each oxide, which the added thickness mostly repeats.", "note": "This is one small glass. Its step scatters from glass to glass by 0.6 to 1.2 V, depending on the layer, so only the mean of many is a prediction. A state's shares are as our DFT code divides it among the atoms, and another division would give other shares.", "caution": "Some of these results are doubtful; see the notes after them.", "zero_of_the_shifts": "The blank only adds HfO₂ to HfO₂, which should shift nothing, yet its vacuum step lies 0.41 ± 0.05 V from that of the stack with no layer, for an unknown cause. So the zero of these shifts is unsure by about that much, and those from the blank were mostly more negative than the measured ones.", "threshold_shift_of_all_cells_V": {"mean": -0.633, "standard_error": 0.089, "cells": 128, "mean_from_the_stack_with_no_layer": -0.223}, "r2SCAN": {"vacuum_step_hafnia_less_silica_eV": 0.195, "slab_gap_eV": 3.448, "highest_filled_state_shares": {"O": 0.93, "Si": 0.0, "Hf": 0.06, "Tb": 0.0}, "lowest_empty_state_shares": {"O": 0.66, "Si": 0.31, "Hf": 0.0, "Tb": 0.02}, "threshold_shift_V": -1.851, "largest_force_left_eV_per_angstrom": 0.379, "dopants": {"Tb": {"effective_coordination_number": 5.67, "oxygen_bond_angstrom": 2.316, "share_of_its_oxygens_on_Si": 0.28, "share_of_its_oxygens_on_Hf": 0.64}}, "Si_O_Si_bridges": 43, "oxygens_on_one_Si": 9, "O_O_bonds": 0}, "structure_from_the_learned_potentials": {"cell_angstrom": [10.5, 10.5, 31.0], "elements": "O O O O O O O O Si O Si O O O Si O Si O O Si O Si O O Si Si Si O O O Si O O O Si O Si O O O Si O O O O O O O O Si Si Si Si O Si O O O O Si O O Si O Si O Si O O O Si Si Hf O O Hf Hf O O O O Hf O O O O O Hf O Hf O O O O Hf O O Hf O Hf O Hf O O O O O O Hf O O O O Hf Hf Hf O Hf O O Hf O O O Hf O Hf O O O Hf Hf O O Hf O Hf O O O Hf O Hf O O O O Tb Tb O Tb Tb O Tb O O Tb O Tb Tb Tb O Tb O O O O O O O Tb O O Tb", "tags": "001010101101101100101000000111100101010101101000101000101111001110101011212122221212212111121121211212122211222212112122112122122122112111121211111111111111111111111111111111", "positions_angstrom": [[5.346, 7.885, 5.755], [6.791, 5.822, 6.156], [7.758, 9.687, 15.044], [0.037, 2.566, 6.971], [6.418, 6.191, 12.011], [3.437, 4.273, 8.39], [8.989, 5.933, 12.949], [1.665, 0.792, 6.003], [3.934, 9.036, 11.595], [7.626, 3.772, 12.571], [1.586, 2.216, 6.765], [7.112, 4.656, 10.018], [1.845, 0.461, 10.542], [2.336, 8.826, 7.502], [8.266, 0.502, 9.614], [1.677, 3.49, 10.129], [7.77, 0.373, 6.604], [4.191, 5.452, 6.132], [5.324, 3.796, 12.145], [1.474, 7.513, 7.978], [7.583, 0.691, 10.97], [8.383, 5.905, 6.425], [7.542, 0.557, 8.2], [5.347, 9.317, 7.952], [9.937, 8.491, 6.215], [5.214, 8.133, 9.066], [2.143, 9.734, 6.14], [0.533, 4.317, 12.407], [5.115, 8.325, 12.406], [4.014, 8.635, 10.025], [0.264, 0.421, 10.941], [5.153, 6.782, 8.151], [8.458, 3.424, 8.291], [10.227, 0.021, 14.678], [2.932, 2.97, 9.205], [3.986, 0.118, 11.962], [5.375, 6.476, 6.554], [7.728, 8.575, 12.392], [8.534, 5.994, 8.05], [2.445, 8.474, 11.966], [9.028, 3.075, 6.793], [5.842, 3.76, 14.753], [9.594, 5.098, 10.354], [8.937, 9.77, 6.305], [3.054, 5.966, 11.724], [9.098, 7.178, 5.679], [3.725, 9.862, 5.7], [1.899, 6.135, 7.198], [9.844, 0.224, 9.553], [8.52, 4.809, 9.161], [6.545, 7.792, 11.738], [2.922, 4.879, 6.959], [5.168, 9.394, 6.323], [10.449, 7.977, 7.67], [8.912, 6.344, 14.538], [0.84, 8.941, 5.436], [6.473, 8.019, 10.092], [10.403, 1.965, 11.415], [10.389, 9.905, 12.089], [1.093, 3.064, 11.584], [6.382, 10.398, 5.89], [2.355, 1.893, 8.152], [2.02, 7.018, 11.155], [3.907, 2.124, 10.185], [6.317, 3.083, 13.344], [8.192, 1.866, 6.096], [3.079, 1.255, 11.286], [2.261, 3.598, 6.168], [1.774, 7.231, 9.548], [8.988, 4.465, 5.941], [10.093, 5.547, 11.865], [6.639, 4.66, 11.567], [3.91, 2.433, 25.138], [0.68, 3.802, 17.573], [2.621, 4.186, 25.508], [5.389, 8.059, 20.156], [1.244, 4.185, 24.039], [0.122, 9.435, 23.742], [7.902, 5.928, 23.548], [7.896, 9.43, 23.547], [4.105, 10.092, 20.522], [3.906, 9.433, 25.139], [6.806, 4.02, 21.66], [5.375, 5.934, 23.741], [5.06, 7.683, 25.56], [5.284, 0.839, 18.214], [2.648, 9.433, 23.556], [6.395, 4.354, 19.692], [8.258, 4.569, 18.648], [10.238, 4.133, 19.293], [9.524, 5.099, 15.428], [7.866, 7.682, 25.5], [3.514, 7.434, 20.746], [7.721, 8.917, 17.417], [1.243, 7.686, 24.04], [1.738, 4.641, 19.923], [2.615, 0.683, 25.51], [2.555, 9.277, 21.411], [2.998, 4.875, 16.125], [3.912, 5.933, 25.136], [6.59, 0.818, 21.898], [6.495, 4.185, 24.034], [1.402, 0.4, 21.702], [10.307, 7.686, 25.564], [5.062, 4.184, 25.561], [2.618, 7.686, 25.512], [4.636, 3.078, 19.819], [2.385, 6.639, 18.024], [9.155, 9.433, 25.131], [2.652, 5.937, 23.555], [0.124, 2.436, 23.742], [5.371, 9.435, 23.744], [7.188, 2.216, 19.771], [9.157, 2.434, 25.132], [9.391, 9.196, 16.185], [0.304, 0.383, 19.971], [5.058, 0.684, 25.563], [5.352, 1.208, 20.169], [7.865, 0.686, 25.496], [10.305, 0.684, 25.56], [4.206, 6.154, 17.135], [6.626, 9.702, 19.817], [7.868, 4.187, 25.509], [6.271, 8.128, 21.913], [6.488, 0.685, 24.031], [7.899, 2.442, 23.548], [7.91, 9.641, 21.432], [0.127, 5.936, 23.747], [10.309, 4.183, 25.562], [10.236, 6.228, 19.838], [1.242, 0.685, 24.038], [9.156, 5.932, 25.134], [9.57, 4.239, 21.482], [6.455, 6.417, 19.696], [6.491, 7.685, 24.03], [1.772, 9.662, 16.042], [1.812, 6.66, 19.913], [9.858, 2.243, 19.808], [1.009, 7.383, 21.904], [2.65, 2.431, 23.557], [9.692, 6.239, 21.846], [5.372, 2.435, 23.743], [8.354, 2.484, 21.48], [4.73, 6.802, 15.371], [4.783, 8.039, 17.967], [6.472, 1.521, 13.646], [3.173, 1.829, 16.53], [0.924, 5.975, 16.313], [7.757, 0.628, 18.178], [1.754, 1.143, 18.659], [6.186, 8.438, 15.834], [8.323, 0.011, 13.159], [10.058, 7.559, 17.31], [7.465, 4.353, 16.405], [7.463, 6.528, 15.215], [5.531, 4.748, 17.719], [0.956, 1.159, 16.265], [4.791, 10.05, 15.811], [8.634, 7.597, 18.94], [2.8, 3.111, 18.284], [5.345, 1.621, 15.844], [7.295, 2.228, 16.702], [3.448, 9.963, 17.511], [1.458, 8.994, 19.772], [9.798, 0.318, 17.372], [9.167, 9.705, 19.69], [1.913, 6.816, 14.503], [9.227, 0.684, 21.717], [8.656, 7.726, 21.277], [0.507, 6.868, 11.737], [3.583, 5.636, 13.95], [9.845, 7.702, 14.669], [2.35, 2.289, 12.344], [1.105, 8.822, 13.923]]}, "structure_after_r2SCAN": {"cell_angstrom": [10.5, 10.5, 31.0], "elements": "O O O O O O O O Si O Si O O O Si O Si O O Si O Si O O Si Si Si O O O Si O O O Si O Si O O O Si O O O O O O O O Si Si Si Si O Si O O O O Si O O Si O Si O Si O O O Si Si Hf O O Hf Hf O O O O Hf O O O O O Hf O Hf O O O O Hf O O Hf O Hf O Hf O O O O O O Hf O O O O Hf Hf Hf O Hf O O Hf O O O Hf O Hf O O O Hf Hf O O Hf O Hf O O O Hf O Hf O O O O Tb Tb O Tb Tb O Tb O O Tb O Tb Tb Tb O Tb O O O O O O O Tb O O Tb", "tags": "001010101101101100101000000111100101010101101000101000101111001110101011212122221212212111121121211212122211222212112122112122122122112111121211111111111111111111111111111111", "positions_angstrom": [[5.346, 7.885, 5.755], [6.791, 5.822, 6.156], [7.254, 10.016, 15.149], [0.037, 2.566, 6.971], [6.191, 6.188, 11.912], [3.437, 4.273, 8.39], [8.777, 5.83, 12.591], [1.665, 0.792, 6.003], [3.85, 8.998, 11.589], [7.238, 3.786, 12.769], [1.586, 2.216, 6.765], [7.195, 4.693, 10.074], [1.778, 0.443, 10.511], [2.336, 8.826, 7.502], [8.257, 0.574, 9.602], [1.658, 3.473, 10.102], [7.77, 0.373, 6.604], [4.191, 5.452, 6.132], [5.173, 3.737, 11.65], [1.474, 7.513, 7.978], [7.555, 0.82, 10.933], [8.383, 5.905, 6.425], [7.542, 0.557, 8.2], [5.347, 9.317, 7.952], [9.937, 8.491, 6.215], [5.214, 8.133, 9.066], [2.143, 9.734, 6.14], [0.517, 4.306, 12.384], [5.038, 8.335, 12.424], [3.995, 8.594, 10.02], [0.198, 0.413, 10.902], [5.153, 6.782, 8.151], [8.458, 3.424, 8.291], [9.767, -0.049, 14.44], [2.932, 2.97, 9.205], [3.889, 0.071, 11.935], [5.375, 6.476, 6.554], [7.591, 8.538, 12.471], [8.534, 5.994, 8.05], [2.377, 8.402, 11.921], [9.028, 3.075, 6.793], [4.984, 3.547, 14.263], [9.734, 4.995, 10.214], [8.937, 9.77, 6.305], [2.945, 5.855, 11.604], [9.098, 7.178, 5.679], [3.725, 9.862, 5.7], [1.899, 6.135, 7.198], [9.824, 0.322, 9.479], [8.52, 4.809, 9.161], [6.442, 7.773, 11.737], [2.922, 4.879, 6.959], [5.168, 9.394, 6.323], [10.449, 7.977, 7.67], [8.508, 6.233, 14.188], [0.84, 8.941, 5.436], [6.461, 8.057, 10.101], [10.38, 1.95, 11.432], [10.255, 9.819, 11.927], [1.068, 3.046, 11.547], [6.382, 10.398, 5.89], [2.355, 1.893, 8.152], [1.96, 6.973, 11.114], [3.874, 2.044, 10.136], [5.795, 2.957, 12.993], [8.192, 1.866, 6.096], [3.022, 1.211, 11.237], [2.261, 3.598, 6.168], [1.744, 7.231, 9.526], [8.988, 4.465, 5.941], [10.076, 5.498, 11.737], [6.53, 4.675, 11.543], [3.446, 2.202, 24.503], [0.082, 3.36, 16.897], [2.158, 3.955, 24.873], [4.787, 7.913, 19.566], [0.781, 3.954, 23.403], [-0.341, 9.204, 23.106], [7.439, 5.697, 22.912], [7.433, 9.199, 22.912], [3.607, 9.847, 19.92], [3.443, 9.202, 24.503], [6.368, 3.794, 21.067], [4.912, 5.703, 23.105], [4.597, 7.452, 24.924], [4.698, 0.662, 17.562], [2.185, 9.202, 22.92], [5.833, 4.03, 19.127], [7.771, 4.511, 18.078], [9.792, 3.91, 18.648], [9.058, 4.998, 15.089], [7.403, 7.45, 24.864], [2.915, 7.267, 20.071], [7.386, 8.428, 16.904], [0.78, 7.455, 23.404], [1.297, 4.605, 18.894], [2.152, 0.452, 24.874], [2.006, 9.102, 20.822], [2.571, 4.656, 16.018], [3.449, 5.702, 24.501], [6.12, 0.578, 21.263], [6.032, 3.953, 23.398], [0.882, 0.198, 21.077], [9.844, 7.454, 24.928], [4.599, 3.952, 24.925], [2.155, 7.455, 24.876], [4.143, 2.795, 19.356], [2.06, 6.851, 17.385], [8.692, 9.202, 24.495], [2.189, 5.706, 22.919], [-0.339, 2.204, 23.107], [4.908, 9.204, 23.108], [6.712, 2.0, 19.103], [8.694, 2.203, 24.496], [9.215, 8.973, 16.032], [-0.305, 0.138, 19.317], [4.595, 0.453, 24.927], [4.906, 0.92, 19.573], [7.402, 0.455, 24.86], [9.842, 0.453, 24.924], [3.886, 6.006, 16.924], [6.113, 9.536, 19.167], [7.405, 3.955, 24.873], [5.742, 7.913, 21.259], [6.025, 0.454, 23.395], [7.435, 2.211, 22.912], [7.422, 9.346, 20.77], [-0.336, 5.705, 23.112], [9.846, 3.951, 24.926], [9.734, 5.935, 19.33], [0.778, 0.454, 23.402], [8.693, 5.701, 24.498], [9.145, 3.985, 20.911], [5.561, 6.106, 18.981], [6.028, 7.454, 23.394], [0.961, 9.31, 15.814], [1.161, 6.726, 19.143], [9.418, 2.081, 19.259], [0.492, 7.26, 21.261], [2.187, 2.2, 22.921], [9.184, 5.968, 21.281], [4.909, 2.204, 23.107], [7.9, 2.25, 20.84], [4.406, 6.44, 15.12], [4.459, 7.981, 17.41], [5.967, 1.397, 13.208], [2.567, 1.64, 15.846], [0.562, 5.751, 15.936], [7.121, 0.317, 17.36], [1.334, 0.943, 18.097], [5.734, 8.287, 15.342], [7.98, 0.072, 13.156], [9.817, 7.294, 17.094], [6.92, 4.16, 15.867], [6.992, 6.407, 14.653], [5.007, 4.272, 17.178], [0.372, 1.23, 15.968], [4.079, 9.72, 15.203], [7.998, 7.038, 18.41], [2.478, 2.946, 17.692], [4.704, 1.314, 15.297], [6.762, 2.084, 16.051], [2.776, 9.657, 17.056], [0.987, 8.869, 19.083], [9.366, 0.157, 17.207], [8.718, 9.226, 19.184], [1.542, 6.569, 14.196], [8.728, 0.425, 21.019], [8.01, 7.329, 20.669], [0.422, 6.863, 11.656], [3.224, 5.217, 13.798], [9.422, 7.582, 14.424], [2.344, 2.291, 12.295], [0.749, 8.647, 13.678]]}, "notes_on_the_results": {"known_limit": "Where our DFT code holds a lanthanide's 4f shell in the core, it uses pslibrary's PAW files with an added f projector. That projector was set by agreement with VASP, so a repeat in VASP isn't wholly independent. "}, "run_times": ["melt and quench of 2 cells with the learned potential PET-MAD, 64 runs (174 atoms): 2,714 to 5,619 s each on 4 vCPUs (AMD EPYC, Intel Xeon).", "r²SCAN relaxation in our DFT code, 128 runs (174 atoms): 144 to 793 s each on 16 vCPUs (AMD EPYC, Intel Xeon).", "HSE06 single point in our DFT code, 4 runs (174 atoms): 538 to 1,112 s each on 16 vCPUs (AMD EPYC, Intel Xeon)."]}